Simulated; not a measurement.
{"formula": "La6RhP2S3", "space_group": "C2/m", "property": "orbital make-up of the electronic states", "method": {"name": "r²SCAN+rVV10, with Löwdin's projections of the states", "program": "our DFT code", "known_error": "In our tests on 61 crystals, our DFT code and VASP agreed within 0.05 eV on a centre and 1 point on a share nine times in ten, but another choice of orbitals often changes a share by 10 to 60% of itself, and typically moves a centre by 0.1 eV, or by 0.3 for an early metal's d and 0.7 for a metal's p."}, "notes": ["Our DFT code projects the states on free atoms' orbitals, made orthogonal by Löwdin's method, and our own script averages over energy, so counts and shares are approximate.", "A shell's centre is the mean energy of the middle 80% of its filled states, over all its element's atoms, and its marks are the means around their 10% and 90% points. Its count includes its share of the bonds, so a formally empty shell has one too.", "Energies are from the Fermi level, and states are counted down to −12 eV, or −17 for La 5d, P 3p and S 3p. A shell may have gaps between its marks, so its centre is a mean and needn't be a level. Weight in a distant band can pull a mark far out, and the centre too.", "Densities of states are of both spins, and are converged to about 5%, except beside narrow peaks and in dips. Those at the Fermi level are averaged over about 0.1 eV, so beside a steep edge they take in its tail.", "The rest of the states lies in shells that aren't named, such as most elements' outer s, or in no orbital, as between the atoms. Most metals' empty p shells aren't projected on, so their neighbours' counts and shares take in part of that weight.", "The d shell of La is wide enough to take in part of the neighbours' states, so its weight in the filled states and at the Fermi level can be too high.", "The f shell of La is empty in the free atom, so its count is mixed in from other states, and its weight in the filled states and at the Fermi level depends much on the projection."], "values": {"filled_shells": {"La 5d": {"electrons_per_atom": 2.0, "centre_eV": null, "lower_mark_eV": null, "upper_mark_eV": -0.3}, "La 4f": {"electrons_per_atom": 0.2, "centre_eV": -2.42, "lower_mark_eV": -4.5, "upper_mark_eV": -0.4}, "Rh 4d": {"electrons_per_atom": 8.4, "centre_eV": -2.46, "lower_mark_eV": -3.0, "upper_mark_eV": -2.1}, "P 3p": {"electrons_per_atom": 3.8, "centre_eV": -2.51, "lower_mark_eV": -3.3, "upper_mark_eV": -2.1}, "S 3p": {"electrons_per_atom": 4.6, "centre_eV": -4.32, "lower_mark_eV": -4.8, "upper_mark_eV": -3.2}}, "states_at_the_fermi_level_per_eV_per_atom": 0.43, "mean_states_per_eV_per_atom_in_ranges_from_the_fermi_level": {"−1.5 to 0 eV": 0.19, "−0.3 to 0 eV": 0.44, "0 to 0.3 eV": 0.48, "0 to 1.5 eV": 0.7}, "shares_at_the_fermi_level_percent": {"La 5d": 76, "La 4f": 8, "Rh 4d": 4, "P 3p": 3, "S 3p": 2, "the rest": 8}, "states_at_the_fermi_level_per_eV_per_atom_of_its_element": {"La 5d": 0.65, "La 4f": 0.068, "Rh 4d": 0.19, "P 3p": 0.065, "S 3p": 0.039}}, "structure": {"cell": {"a": 18.284, "b": 4.187, "c": 8.483, "beta": 103.28}, "sites": [["La", "4i", 0.1624, 0, 0.0858], ["La", "4i", 0.1685, 0, 0.5815], ["La", "4i", 0.4993, 0, 0.7543], ["Rh", "2a", 0, 0, 0], ["P", "4i", 0.3341, 0, 0.6651], ["S", "2c", 0, 0, 0.5], ["S", "4i", 0.3311, 0, 0.1658]], "relaxed_in": "r²SCAN+rVV10", "starting_structure": "a calculated one from the Alexandria database"}, "ground_state": {"method": "r²SCAN+rVV10", "program": "our DFT code", "energy_above_hull_meV_per_atom": 56, "magnetic_order": "none"}, "notes_on_the_results": {"notes": ["Part of La 5d lies far down, among the s bands, which pull its lower mark down to −7.9 eV, and can pull its centre too, which comes out at −2.94 eV, so neither is given as a value.", "Within 1.5 eV of the Fermi level the density of states, per eV and atom and averaged over about 0.1 eV, is highest (1.10) at the upper end of that range. Unaveraged, it is under 0.002, as in a gap or a very light band, from about −1.28 to −0.93 eV."]}, "run_times": {"this_property": ["Our DFT code, r²SCAN+rVV10 single point with density of states (12 atoms, 405 k-points, 2,048-point k-mesh for the density of states): 1.7 min on 16 vCPUs (AMD EPYC)."]}}